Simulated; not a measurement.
{"formula": "Ti2RhPt", "space_group": "P4/mmm", "property": "optical response and colour of a metal", "method": {"name": "r²SCAN", "program": "dft", "known_error": "In our tests on 21 metals, its reflectance near 633 nm missed the measured one by 4 percentage points in the median, but by 19 to 28 in copper, TiN and AuAl₂, and in an earlier test by 38 in VN."}, "notes": ["The spectrum is that of independent particles, without local fields or spin–orbit coupling. The free electrons' damping isn't calculated, but taken as 0.1 eV. The transitions between bands are smeared by 0.1 eV, and their lifetimes, which would smooth peaks and dips, are left out.", "A reflectance is a flat surface's at normal incidence, and the colour is that of its mirror reflection in daylight. They and ε are means over polarisations. The film is free-standing and has that mean ε, and the sunlight is AM1.5G. The sphere is far smaller than the wavelength, and a value for a range is a mean over photon energy. The dip is the lowest clear local minimum from 390 to 750 nm, and its place is only rough.", "These are the figures of the magnetic order that is given, and can change much with that order. The plasma energy and colour can be far off if the moments are false.", "The lowest plasmon is taken as the first energy at which ε₁ rises through zero with an ε₂ under 2, or under 5 if that zero is sharp. The strongest peak of energy loss can lie far higher. Over 8 eV ε₁ often grazes zero, so the plasmon can be many eV wide, and another zero could have counted. Its energy hasn't been tested against measurement.", "The remaining notes are on the crystal's structure and ground state.", "r²SCAN can give a metal moments that are too large, or that the real one lacks, and can choose the wrong order."], "values": {"unscreened_plasma_energy_of_free_electrons_eV": 4.99, "least_unscreened_plasma_energy_over_polarisations_eV": 4.93, "polarisation_of_plasmon_and_onset": "none, as they are those of the mean ε", "lowest_plasmon_eV": 12.12, "interband_onset_eV": null, "reflectance_percent": {"450 nm": 50, "550 nm": 53, "633 nm": 58, "650 nm": 59}, "permittivity_at_633_nm": {"ε1": -3.7, "ε2": 24}, "dip_in_reflectance": {"wavelength_nm": 460, "reflectance_percent": 50}, "interband_ε2": {"0.5 eV": 30, "0.75 eV": 19, "1 eV": 25, "1.25 eV": 33, "1.5 eV": 37, "2 eV": 22, "3 eV": 19, "5 eV": 11}, "plasmonic_quality_−ε1/ε2_at_633_nm": 0.16, "colour_CIELAB": {"L*": 78, "a*": 2, "b*": 4, "C*": 4}, "sunlight_absorbed_by_an_opaque_piece_percent": 40, "daylight_through_a_10_nm_film_percent": 22, "width_of_hyperbolic_range_eV": 0.0, "absorption_of_a_small_sphere_in_water_um2_per_um3": {"400 to 700 nm": 13, "700 to 1350 nm": 4.6}, "mean_interband_ε2_from_800_to_2500_nm": 28}, "structure": {"cell": {"a": 4.047, "c": 3.677}, "sites": [["Ti", "2e", 0, 0.5, 0.5], ["Rh", "1a", 0, 0, 0], ["Pt", "1c", 0.5, 0.5, 0]], "relaxed_in": "r²SCAN", "starting_structure": "a calculated one from the Alexandria database"}, "ground_state": {"method": "r²SCAN", "program": "dft", "energy_above_hull_meV_per_atom": 19, "magnetic_order": "antiferromagnetic"}, "notes_on_the_results": {"notes": ["The free electrons' plasma energy is 4.99 eV (4.9 across c and 5.1 along c). The mean ε₁ first rises through zero at 0.97 eV, but with an ε₂ of 27 that is too damped to count as a plasmon. The lowest zero that is sharp, or has little loss, is the plasmon at 12.12 eV.", "Up to 8 eV, the mean ε₂ of the transitions between bands has a local peak of 37 at 1.4 eV. It is already over 1 at 0.3 eV, the lowest energy that is looked at, so no onset is given. A clear window, in which it stays under 1 just above the plasmon, is looked for only where the plasmon lies under 5 eV.", "At 633 nm, by axis, ε is −5.9 + 28i across c and 0.71 + 14i along c. Depending on the polarisation, it reflects 63% across c and 47% along c, a contrast of 16 points.", "The absorption of a small sphere of it in water has no strong, clear peak between 0.5 and 5 eV, but rises to 48 μm² per μm³ by 5 eV. The sphere's plasmon needs ε₁ near −3.5 and a small ε₂.", "From 2.78 eV to 4.28 eV, ε₁ is negative for one polarisation and positive for another, and that is the widest of several such stretches. But to count as hyperbolic it has to be larger in size than ε₂ in both, and no such range is 0.05 eV wide. Within that stretch it comes nearest at 3.44 eV, where ε is −4.6 + 17i across c and 6.7 + 15i along c."]}, "run_times": {"this_property": ["r²SCAN single point with independent-particle optics (8 atoms, 1,728 k-points, 140 bands, k·p interpolation between the k-points, spin-polarised): 1.8 min on 16 vCPUs (AMD EPYC)."]}}